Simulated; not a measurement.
{"formula": "MgHfPt2Sb2", "space_group": "I-42d", "property": "relaxed structure and formation energy", "method": {"name": "r²SCAN", "program": "our DFT code", "known_error": "On compounds other than oxides and halides in our tests, it missed measured formation enthalpies by 0.06 eV per atom and volumes by 1.6% on average. Its competing phases and elements may have used one too. Put on one zero, their energies agreed within 0.13 meV per atom in nine of ten, but about one magnetic run in fifty ended in another state."}, "notes": ["A learned potential took the relaxation's first steps, and DFT finished it. No distortion of lower symmetry was looked for, except any that an order of spins or orbitals brings, so the crystal may be unstable against one.", "The values with spin–orbit coupling rest on a further run, with no atom moved. All the others leave it out. In our tests on six compounds, our DFT code and VASP differed by 0.01 eV per atom on average in the coupling's effect on the formation energy.", "The hull is built from a list of measured and predicted phases of these elements, in the same method. Most of those were relaxed by a learned potential and then loosely by DFT, which in a few left the potential's cell as it was.", "In our tests the cohesive energies of 22 transition metals missed by 0.4 eV per atom on average, and a compound carries its elements' errors in proportion.", "Our list of phases has no other structure of this formula, so none was compared."], "caution": "Some of these results are doubtful; see the notes after them.", "values": {"formation_energy_eV_per_atom": -0.961, "energy_above_hull_meV_per_atom": 0, "cohesive_energy_eV_per_atom": 5.05, "band_gap_eV": 0.0, "states_at_fermi_level_per_eV_per_atom": 0.002, "unenhanced_sommerfeld_coefficient_mJ_per_K2_per_mol_of_atoms": 0.004, "density_g_per_cm3": 10.91, "volume_Å3_per_atom": 21.22, "magnetic_order": "none", "formation_energy_with_spin_orbit_eV_per_atom": -0.949, "band_gap_with_spin_orbit_eV": 0.0, "states_at_fermi_level_with_spin_orbit_per_eV_per_atom": 0.002, "dimensions_of_bonding": 3, "is_polar": false, "nearest_neighbours_Å": {"Hf–Pt": 2.7, "Pt–Sb": 2.74, "Mg–Pt": 2.8}, "neighbours": {"Mg": "4 Pt at 2.80 Å and 6 Sb (2 at 3.11 and 4 at 3.17 Å)", "Hf": "4 Pt at 2.70 Å and 6 Sb (4 at 3.17 and 2 at 3.24 Å)", "Pt": "2 Hf at 2.70 Å, 4 Sb (2 at 2.74 and 2 at 2.76 Å) and 2 Mg at 2.80 Å", "Sb": "4 Pt (2 at 2.74 and 2 at 2.76 Å), 3 Mg (1 at 3.11 and 2 at 3.17 Å) and 3 Hf (2 at 3.17 and 1 at 3.24 Å)"}, "lowest_mixture_of_other_formulas": [{"formula": "Hf3Pt4Sb4", "space_group": "I-42m", "share_of_atoms": 0.5, "formation_energy_eV_per_atom": -0.962, "structure_is_from": "OQMD"}, {"formula": "MgPtSb", "space_group": "F-43m", "share_of_atoms": 0.364, "formation_energy_eV_per_atom": -0.787, "structure_is_from": "the Materials Project"}, {"formula": "Mg3Sb2", "space_group": "Ia-3", "share_of_atoms": 0.076, "formation_energy_eV_per_atom": -0.517, "structure_is_from": "the Materials Project"}, {"formula": "HfPt", "space_group": "Cmcm", "share_of_atoms": 0.061, "formation_energy_eV_per_atom": -1.221, "structure_is_from": "the Materials Project"}], "energy_above_that_mixture_meV_per_atom": -80}, "structure": {"cell": {"a": 6.331, "c": 12.707}, "sites": [["Mg", "4a", 0, 0, 0], ["Hf", "4b", 0, 0, 0.5], ["Pt", "8d", 0.2638, 0.25, 0.125], ["Sb", "8c", 0, 0, 0.2447]], "relaxed_in": "r²SCAN", "before_relaxation": {"source": "a calculated one from the Open Quantum Materials Database", "space_group": "I-42d", "cell": {"a": 6.348, "c": 12.746}, "sites": [["Mg", "4a", 0, 0, 0], ["Hf", "4b", 0, 0, 0.5], ["Pt", "8d", 0.2617, 0.25, 0.125], ["Sb", "8c", 0, 0, 0.2452]]}}, "notes_on_the_results": {"notes": ["The states at the Fermi level are averaged over about 0.1 eV. The mesh of k-points doesn't resolve so few, so they and the Sommerfeld coefficient are only rough.", "The formation energy is relative to hcp Mg, hcp Hf, fcc Pt and rhombohedral Sb.", "The Mg₃Sb₂ in the mixture lies 21 meV per atom below its usual form, which is in space group P-3m1 (COD 1539534).", "The relaxed crystal is itself among the listed phases, one from OQMD.", "No lower state came from starting with parallel spins.", "Any gap is under 0.05 eV, as the valence and conduction bands touch or nearly do. They are at most 0.01 eV apart.", "With spin–orbit coupling any gap is at most 0.04 eV.", "Its bands, in r²SCAN, touch or overlap only slightly, and that functional can close a real gap."]}, "run_times": {"relaxation_and_ground_state": ["The learned potential PET-MAD, first guess at the structure, which DFT may not use (12 atoms): 10 s on 4 vCPUs (Intel Xeon).", "Our DFT code, r²SCAN single point, 5 runs (12 atoms): from 20 s (147 k-points, light settings) to 42 s (392 k-points) on 4 vCPUs (AMD EPYC), summing to 2.4 min.", "Our DFT code, r²SCAN relaxation (12 atoms, 147 k-points, 5 steps): 13 s on 16 vCPUs (AMD EPYC).", "Our DFT code, r²SCAN single point with band energies, 2 runs (12 atoms, 200 k-points): 21 s (bands at 99 k-points) and 36 s (bands at 278 k-points) on 16 vCPUs (AMD EPYC).", "Our DFT code, r²SCAN single point with band energies, 2 runs (12 atoms, 200 k-points): 25 s (bands at 3 k-points) and 35 s (bands at 17 k-points) on 4 vCPUs (AMD EPYC).", "Our DFT code, r²SCAN single point with density of states (12 atoms, 75 k-points, 600-point k-mesh for the density of states): 48 s on 4 vCPUs (AMD EPYC).", "Our DFT code, r²SCAN+SOC single point with density of states (12 atoms, 75 k-points, 600-point k-mesh for the density of states): 1.9 min on 16 vCPUs (AMD EPYC).", "Our DFT code, r²SCAN+SOC single point with band energies, 2 runs (12 atoms, 75 k-points): 24 s (bands at 11 k-points) and 27 s (with a search for the band edges over many further k-points) on 16 vCPUs (AMD EPYC).", "Together these used 80 vCPU-minutes."]}}